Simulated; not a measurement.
{"formula": "Ba4Te3Se", "space_group": "Pmmm", "property": "spin–orbit splittings at the band edges", "method": {"name": "r²SCAN with spin–orbit coupling", "program": "dft", "known_error": "In our tests on 11 semiconductors with no atom heavier than tellurium, r²SCAN's split-off energies were typically 5% under the measured ones (in Carrier and Wei, arXiv:cond-mat/0403409), while its gaps are usually too narrow, and its spin splittings have had only one test against measurement (Sakano et al., arXiv:1205.3005)."}, "notes": ["The bands, and so the gap, were made self-consistent with spin–orbit coupling, with no atom moved.", "The crystal has an inversion, which with time reversal keeps every level twofold, so no band's spins are split.", "Coordinates of k are in the reciprocal axes of the conventional cell.", "The remaining notes are on the crystal's structure and ground state.", "The gap in r²SCAN+rVV10 is typically 20 to 30% too narrow, by our tests.", "With spin–orbit coupling a gap in r²SCAN+rVV10 is usually too narrow, so it needn't be nearer the real one than the gap without."], "caution": "Some of these results are doubtful; see the notes after them.", "values": {"r²SCAN_gap_without_the_coupling_eV": 1.98, "r²SCAN_gap_with_the_coupling_eV": 1.74, "valence_top_at": "Γ", "conduction_bottom_at": "zone-boundary point k = (0.5, 0, 0)", "valence_spin_splitting_meV": 0, "valence_spin_splitting_coefficient_α_eV_Å": 0, "conduction_spin_splitting_meV": 0, "conduction_spin_splitting_coefficient_α_eV_Å": 0}, "structure": {"cell": {"a": 4.881, "b": 6.93, "c": 9.795}, "sites": [["Ba", "1a", 0, 0, 0], ["Ba", "1c", 0, 0, 0.5], ["Ba", "2t", 0.5, 0.5, 0.2628], ["Te", "1e", 0, 0.5, 0], ["Te", "2s", 0.5, 0, 0.2519], ["Se", "1g", 0, 0.5, 0.5]], "relaxed_in": "r²SCAN+rVV10", "starting_structure": "a calculated one from the Open Quantum Materials Database"}, "ground_state": {"method": "r²SCAN+rVV10", "program": "dft", "energy_above_hull_meV_per_atom": 17, "magnetic_order": "none"}, "notes_on_the_results": {"notes": ["Without the coupling, the valence edge at Γ has three levels within 66 meV. With it, the second pair of levels there lies 44 meV lower than the first, and the third 348 meV lower. The closest fit to one threefold level has a split-off energy of 322 meV. That doesn't count as a value, since without the coupling another level lies only 264 meV beyond them, and may be among those pairs.", "Without the coupling, the conduction edge isn't a threefold level that lies clear of the other bands, so it gets no split-off energy."]}, "run_times": {"this_property": ["r²SCAN single point, 2 runs (8 atoms): 8 s (36 k-points) and 12 s (120 k-points) on 4 vCPUs (AMD EPYC).", "r²SCAN single point with band energies, 2 runs (8 atoms, 36 k-points): 11 s (bands at 18 k-points) and 17 s (bands at 54 k-points) on 4 vCPUs (AMD EPYC).", "r²SCAN+SOC single point with band energies (8 atoms, 36 k-points, with a search for the band edges over many further k-points): 14 s on 16 vCPUs (AMD EPYC).", "Together these used 6.9 vCPU-minutes."]}}